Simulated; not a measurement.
{"material": "LuCuSi", "space_group": "P6_3/mmc (194)", "method": "Plane-wave PAW DFT in our DFT code, on a perfect, fully ordered crystal, which may really be disordered, or stable only at another pressure or temperature. The main method, r²SCAN, relaxed it at 0 K within its space group, and searched its primitive cell for a lower electronic or magnetic state. Its Fermi surface is in r²SCAN, PBEsol, LAK (the meta-GGA of Lebeda, Aschebrock and Kümmel), HSE06 and r²SCAN with spin–orbit coupling, all from that structure and any moments, with no further search. Spin–orbit coupling is left out unless it's named. The interpolated bands were cut into sheets at a row of energies, for a thermal mean at 295 K, and Chambers's formula was summed over the electrons' semiclassical orbits on them, without magnetic breakdown. Except in any section on phonons, the scattering isn't calculated. Every state is assumed to have either the same mean free path λ or the same relaxation time, whose size then cancels from the weak-field Hall coefficient. In r²SCAN, PBEsol, LAK, HSE06 and r²SCAN with spin–orbit coupling the sheets are the program's coarser ones, since the run with the usual ones failed. The Hall tensors for assumed scattering in r²SCAN, PBEsol, LAK, HSE06 and r²SCAN with spin–orbit coupling, at 295 K, and any bands' parts of them, come instead from further runs, in which our own code summed the weak-field limit of Chambers's formula over the sheets' triangles, with no orbits. Those sheets were cut at the usual accuracy, though in PBEsol, LAK, HSE06 and r²SCAN with spin–orbit coupling without the program's optional refinement.", "definitions": "The Hall tensor R is that of E = (R B) × J, and is negative for electrons. Its mean is a third of its trace. The Hall density is 1/|eR|, from that mean, and counts the carriers only for a single round pocket. ρλ is the resistivity times an equal path, and its mean is that of the mean conductivity. The Hall mobility is the size of the mean R over the mean resistivity, so in an anisotropic metal it mixes directions. It's left out where the anisotropy is extreme, or puts it above the mobility for every choice of axes. The ballistic conductance is per area of the named plane. x lies along a, y in the plane of a and b, and z at right angles to both.", "tests": "Our tests, as shares of a Hall tensor's largest component (or of 0.5e-10 m³/C, if that is more), for assumed scattering: in the main method, finer meshes and sheets moved about 4,000 metals' tensors at 0 K by a median 0.3%, about one in 100 by over 10%, and the worst by 56%. Our own sum over the triangles stands in for the orbits where the usual sheets failed, where ρλ differs over tenfold between directions, or where the tensors at 0 and 295 K lie very far apart. In PBEsol, VASP with BoltzTraP2 repeated 131 cells of up to 8 atoms within a median 2.5% for equal paths and 5% for equal times, though a tenth were over about 20% off, and the worst 73%. The finer settings moved the mean transverse magnetoresistance at 100 T nm by a median 0.3% of itself and up to 20%, where it's over 0.001%. HSE06's k-mesh is twice as coarse as the others', and neither it nor the phonons' meshes were tested.", "lab_check": "Our Hall coefficients missed their lab check, which was fixed beforehand for equal paths. In 15 nonmagnetic compounds at room temperature, two of them silicides and none an aluminide, the main method's differed from the measured ones by a median 59%, with one sign wrong, and 5 of 14 elements' signs were wrong too. For equal times the compounds' differed by 57%, with no sign wrong. With the phonons' own scattering they differed by 39%, with no sign wrong, in the 14 that gave a value. Most of the measurements are of films or were read off figures, and three doubtful ones were left out. Other studies of three of our worst misses, which we looked for only afterwards, differ from those used by up to tenfold and lie nearer to ours, so these figures may overstate our errors up to twofold.", "series": ["Crystals in P6_3/mmc with 2 Cu, 2 Si and 2 X in the primitive cell: Hall coefficients"], "doubts": ["Some of these results are doubtful; see the notes after them."], "with_the_phonons'_scattering": "Its phonons weren't calculated, so its stability is unchecked too.", "Hall_coefficient_at_295_K_for_assumed_scattering_1e-10_m3_C": {"r²SCAN": {"equal_mean_free_paths": {"field along a": -1.54, "field along c": -5.09, "mean": -2.73}, "equal_relaxation_times": {"field along a": 11.0, "field along c": 10.8, "mean": 10.9}}, "PBEsol": {"equal_mean_free_paths": {"field along a": -1.18, "field along c": -3.53, "mean": -1.97}, "equal_relaxation_times": {"field along a": 7.61, "field along c": 6.89, "mean": 7.37}}, "LAK": {"equal_mean_free_paths": {"field along a": -1.03, "field along c": -5.76, "mean": -2.61}, "equal_relaxation_times": {"field along a": 14.2, "field along c": 11.8, "mean": 13.4}}, "HSE06": {"equal_mean_free_paths": {"field along a": 0.845, "field along c": -6.65, "mean": -1.65}, "equal_relaxation_times": {"field along a": 19.3, "field along c": 11.4, "mean": 16.7}}, "r²SCAN with spin–orbit coupling": {"equal_mean_free_paths": {"field along a": -1.48, "field along c": -4.93, "mean": -2.63}, "equal_relaxation_times": {"field along a": 11.6, "field along c": 10.7, "mean": 11.3}}}, "its_mean_for_equal_paths": {"sign": "All 5 methods with a value have it negative, though they share that assumption.", "range_across_methods_1e-10_m3_C": 1.08, "as_percent_of_their_mean_size": 47.0, "equal_times_give_the_opposite_sign_in": ["r²SCAN", "PBEsol", "LAK", "HSE06", "r²SCAN with spin–orbit coupling"]}, "by_band_in_r²SCAN_for_equal_paths": {"about": "The bands near the Fermi level, upwards in energy, but for those with next to no part. Two that a screw axis sticks together on a face of the zone count as one.", "bands": [{"percent_of_the_conductivity": 6.0, "part_of_the_mean_Hall_coefficient_1e-10_m3_C": 1.93}, {"percent_of_the_conductivity": 33.3, "part_of_the_mean_Hall_coefficient_1e-10_m3_C": 3.73}, {"percent_of_the_conductivity": 60.7, "part_of_the_mean_Hall_coefficient_1e-10_m3_C": -8.38}]}, "magnetoresistance": {"about": "The rise of the resistivity in a field, in % and to no finer than 0.001, for equal paths. It depends only on the field times the path. A mean is over fields and currents along x, y and z. These values have no lab check.", "transverse_mean": {"r²SCAN": {"100 T nm": 2.2, "1000 T nm": 68.0}, "PBEsol": {"100 T nm": 2.2, "1000 T nm": 63.0}, "LAK": {"100 T nm": 1.8, "1000 T nm": 66.0}, "HSE06": {"100 T nm": 1.8, "1000 T nm": 64.0}, "r²SCAN with spin–orbit coupling": {"100 T nm": 3.0, "1000 T nm": 81.0}}, "longitudinal_mean": {"r²SCAN": {"100 T nm": 0.39, "1000 T nm": 7.8}, "PBEsol": {"100 T nm": 0.48, "1000 T nm": 9.5}, "LAK": {"100 T nm": 0.35, "1000 T nm": 7.5}, "HSE06": {"100 T nm": 0.39, "1000 T nm": 7.8}, "r²SCAN with spin–orbit coupling": {"100 T nm": 0.35, "1000 T nm": 7.3}}, "in_r²SCAN_at_100_T_nm": {"field along x": {"current along x": 0.34, "current along y": 0.84, "current along z": 4.2}, "field along y": {"current along x": 0.84, "current along y": 0.35, "current along z": 4.3}, "field along z": {"current along x": 1.5, "current along y": 1.5, "current along z": 0.48}}}, "Fermi_surface": {"r²SCAN": {"rho_lambda_1e-16_ohm_m2": {"along a": 20.8, "along c": 32.9, "mean": 23.7}, "mean_speed_1e5_m_s": 5.23, "ballistic_conductance_1e15_S_m2": {"(0001)": 0.238, "(10-10)": 0.336, "(11-20)": 0.343, "(10-11)": 0.327}}, "PBEsol": {"rho_lambda_1e-16_ohm_m2": {"along a": 18.1, "along c": 26.0, "mean": 20.1}, "mean_speed_1e5_m_s": 5.18, "ballistic_conductance_1e15_S_m2": {"(0001)": 0.291, "(10-10)": 0.389, "(11-20)": 0.398, "(10-11)": 0.382}}, "LAK": {"rho_lambda_1e-16_ohm_m2": {"along a": 21.8, "along c": 43.6, "mean": 26.1}, "mean_speed_1e5_m_s": 5.3, "ballistic_conductance_1e15_S_m2": {"(0001)": 0.192, "(10-10)": 0.315, "(11-20)": 0.322, "(10-11)": 0.302}}, "HSE06": {"rho_lambda_1e-16_ohm_m2": {"along a": 23.6, "along c": 62.5, "mean": 29.8}, "mean_speed_1e5_m_s": 6.34, "ballistic_conductance_1e15_S_m2": {"(0001)": 0.144, "(10-10)": 0.284, "(11-20)": 0.29, "(10-11)": 0.269}}, "r²SCAN with spin–orbit coupling": {"rho_lambda_1e-16_ohm_m2": {"along a": 20.8, "along c": 34.5, "mean": 24.0}, "mean_speed_1e5_m_s": 5.16, "ballistic_conductance_1e15_S_m2": {"(0001)": 0.233, "(10-10)": 0.336, "(11-20)": 0.343, "(10-11)": 0.325}}}, "at_0_K": {"Hall_coefficient_1e-10_m3_C": {"r²SCAN": {"equal_mean_free_paths": {"field along a": -1.31, "field along c": -5.24, "mean": -2.62}, "equal_relaxation_times": {"field along a": 11.3, "field along c": 10.5, "mean": 11.1}}}, "largest_change_of_a_component_with_finer_meshes_and_sheets_in_r²SCAN": {"equal_mean_free_paths": {"1e-10_m3_C": 0.08, "percent_of_the_largest_component": 1.5}, "equal_relaxation_times": {"1e-10_m3_C": 0.02, "percent_of_the_largest_component": 0.2}}}, "copper_calculated_likewise": {"Hall_coefficient_at_295_K_1e-10_m3_C": {"with_the_phonons'_scattering": {"r²SCAN": -0.399, "PBEsol": -0.389, "RPBE": -0.477}, "equal_mean_free_paths": {"r²SCAN": -0.357, "PBEsol": -0.358, "LAK": -0.35, "HSE06": -0.375}, "equal_relaxation_times": {"r²SCAN": -0.452, "PBEsol": -0.453, "LAK": -0.444, "HSE06": -0.472}}, "transverse_magnetoresistance_at_100_T_nm_percent": {"r²SCAN": 0.027, "PBEsol": 0.027, "LAK": 0.027, "HSE06": 0.028}}, "structure_in_r²SCAN": {"conventional_cell": {"lengths_A": [4.0611, 4.0611, 7.2917], "angles_deg": [90.0, 90.0, 120.0]}, "primitive_vectors_A": [[4.0611, 0.0, 0.0], [-2.0306, 3.517, 0.0], [0.0, 0.0, 7.2917]], "fractional_sites": [["Lu", 0.0, 0.0, 0.0], ["Lu", 0.0, 0.0, 0.5], ["Cu", 0.3333, 0.6667, 0.25], ["Cu", 0.6667, 0.3333, 0.75], ["Si", 0.3333, 0.6667, 0.75], ["Si", 0.6667, 0.3333, 0.25]]}, "notes_on_the_results": {"doubts": ["The mean Hall coefficient's sign depends on the scattering: r²SCAN's for equal paths is the opposite of that for equal times, and so may be wrong.", "In r²SCAN its bands' parts of the mean Hall coefficient for equal paths nearly cancel, so unequal scattering could change even its sign."]}, "run_times": ["r²SCAN relaxation of the crystal, with a search for lower electronic states, in our DFT code (6 atoms): 61 s on 32 vCPUs (Intel Xeon).", "r²SCAN Fermi sheets at 295 K, with their orbits in a magnetic field, in our DFT code, in which at least one calculation stopped for want of memory: 39 s on 16 vCPUs (Intel Xeon).", "r²SCAN Fermi sheets at 295 K, with their orbits in a magnetic field, in our DFT code (6 atoms): 45 s on 16 vCPUs (Intel Xeon).", "r²SCAN Fermi sheets at 0 K, with their orbits in a magnetic field, in our DFT code, 2 runs (6 atoms): 41 to 116 s each on 16 vCPUs (Intel Xeon).", "PBEsol Fermi sheets at 295 K, with their orbits in a magnetic field, in our DFT code, in which at least one calculation stopped for want of memory: 101 s on 16 vCPUs (Intel Xeon).", "PBEsol Fermi sheets at 295 K, with their orbits in a magnetic field, in our DFT code (6 atoms): 30 s on 16 vCPUs (AMD EPYC).", "LAK Fermi sheets at 295 K, with their orbits in a magnetic field, in our DFT code, in which at least one calculation stopped for want of memory: 47 s on 16 vCPUs (AMD EPYC).", "LAK Fermi sheets at 295 K, with their orbits in a magnetic field, in our DFT code (6 atoms): 23 s on 16 vCPUs (AMD EPYC).", "HSE06 Fermi sheets at 295 K, with their orbits in a magnetic field, in our DFT code, in which at least one calculation stopped for want of memory: 57 s on 16 vCPUs (AMD EPYC).", "HSE06 Fermi sheets at 295 K, with their orbits in a magnetic field, in our DFT code (6 atoms): 132 s on 16 vCPUs (Intel Xeon).", "r²SCAN with spin–orbit coupling Fermi sheets at 295 K, with their orbits in a magnetic field, in our DFT code, in which at least one calculation stopped for want of memory: 86 s on 16 vCPUs (AMD EPYC).", "r²SCAN with spin–orbit coupling Fermi sheets at 295 K, with their orbits in a magnetic field, in our DFT code (6 atoms): 36 s on 16 vCPUs (AMD EPYC).", "r²SCAN Fermi sheets at 295 K, for the sum over their triangles, in our DFT code, 2 runs (6 atoms): 13 to 104 s each on 16 vCPUs (AMD EPYC).", "PBEsol Fermi sheets at 295 K, for the sum over their triangles, in our DFT code (6 atoms): 31 s on 16 vCPUs (Intel Xeon).", "LAK Fermi sheets at 295 K, for the sum over their triangles, in our DFT code (6 atoms): 16 s on 16 vCPUs (AMD EPYC).", "HSE06 Fermi sheets at 295 K, for the sum over their triangles, in our DFT code (6 atoms): 44 s on 16 vCPUs (AMD EPYC).", "r²SCAN with spin–orbit coupling Fermi sheets at 295 K, for the sum over their triangles, in our DFT code (6 atoms): 49 s on 16 vCPUs (AMD EPYC)."]}